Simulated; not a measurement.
{"formula": "CsNpF4", "space_group": "Pnma", "property": "orbital make-up of the electronic states", "method": {"name": "r²SCAN+U (U = 1 eV on Np), with Löwdin's projections of the states", "program": "dft", "known_error": "We haven't tested it with a U on an f shell, and without a U another choice of orbitals often changes a share by 10 to 60% of itself, and typically moves a centre by 0.1 eV, or by 0.3 for an early metal's d and 0.7 for a metal's p."}, "notes": ["The DFT code projects the states on free atoms' orbitals, made orthogonal by Löwdin's method, and our own script averages over energy, so counts and shares are approximate.", "A shell's centre is the mean energy of the middle 80% of its filled states, over all its element's atoms, and its marks are the means around their 10% and 90% points. Its count includes its share of the bonds, so a formally empty shell has one too.", "What a shell has below the lowest energy that is counted, as in the 2s bands of N, O and F, is left out, so its count can be short.", "Energies are from the valence-band top, and states are counted down to −12 eV, or −17 for Cs 5p. A shell may have gaps between its marks, so its centre is a mean and needn't be a level. Weight in a distant band can pull a mark far out, and the centre too.", "The U lowers the filled states of the shell that it acts on and raises the empty ones, so these figures depend on its size.", "In reality the 5f states of Np are much changed by spin–orbit coupling and by correlation, which are left out, so their figures are only a rough guide.", "The shares of the highest filled and the lowest empty state are means over any states that are degenerate with them. Those within 0.3 eV can differ, since a flatter band nearby can outweigh that state.", "The rest of the states lies in shells that aren't named, such as most elements' outer s, or in no orbital, as between the atoms. Most metals' empty p shells aren't projected on, so their neighbours' counts and shares take in part of that weight.", "The empty d shell of Cs isn't projected on, so the other atoms' shares take in part of that weight.", "The d shell of Np is wide enough to take in part of the neighbours' states, so its weight in the filled states can be too high.", "These states are calculated without spin–orbit coupling, which would split Cs 5p.", "The remaining notes are on the crystal's structure and ground state.", "The ground state's moments on neptunium are the spins alone, without the orbital moments that spin–orbit coupling brings. The real moments on neptunium, and their order, may be quite different, or they may vanish.", "With spin–orbit coupling a gap in r²SCAN+U is usually too narrow, so it needn't be nearer the real one than the gap without.", "r²SCAN+U can choose the wrong magnetic order, or give one to a crystal that really has none."], "caution": "The crystal's structure or ground state is in some doubt; see the notes after the results.", "structure": {"cell": {"a": 6.617, "b": 3.852, "c": 16.781}, "sites": [["Cs", "4c", 0.2275, 0.25, 0.1965], ["Np", "4c", 0.2527, 0.25, 0.9458], ["F", "4c", 0.1085, 0.25, 0.8208], ["F", "4c", 0.1138, 0.25, 0.3781], ["F", "4c", 0.1292, 0.25, 0.5393], ["F", "4c", 0.4882, 0.25, 0.4488]], "relaxed_in": "r²SCAN+U (U = 1 eV on Np)", "starting_structure": "a calculated one from the Alexandria database"}, "values": {"filled_shells": {"Cs 5p": {"electrons_per_atom": 5.9, "centre_eV": -8.8, "lower_mark_eV": -9.4, "upper_mark_eV": -7.0}, "Np 6d": {"electrons_per_atom": 0.9, "centre_eV": -6.18, "lower_mark_eV": -7.3, "upper_mark_eV": -4.9}, "Np 5f": {"electrons_per_atom": 4.1, "centre_eV": -0.18, "lower_mark_eV": -1.9, "upper_mark_eV": 0.0}, "F 2p": {"electrons_per_atom": 5.6, "centre_eV": -5.38, "lower_mark_eV": -6.6, "upper_mark_eV": -4.6}}, "shares_within_0.3_eV_of_the_valence_band_top_percent": {"Np 5f": 96, "F 2p": 3, "Np 6d": 1}, "shares_within_0.3_eV_of_the_conduction_band_bottom_percent": {"Np 5f": 91, "Np 6d": 4, "F 2p": 2, "the rest": 3}, "shares_of_the_highest_filled_state_percent": {"Np 5f": 93, "F 2p": 5, "Np 6d": 2, "the rest": 1}, "shares_of_the_lowest_empty_state_percent": {"Np 5f": 60, "Np 6d": 5, "F 2p": 1, "the rest": 33}}, "ground_state": {"method": "r²SCAN+U", "program": "dft", "energy_above_hull_meV_per_atom": 0, "magnetic_order": "antiferromagnetic"}, "notes_on_the_results": {"notes": ["The highest energy at which Cs 5p holds most of the states is −8.03 eV, and the next band begins 1.05 eV above that.", "The remaining notes are on the crystal's structure and ground state.", "The electrons with a U may settle in several states, and this is the lowest that a search found in this cell.", "The ground state's band edges weren't searched for again with spin–orbit coupling, so its gap with that may be too wide."]}, "run_times": {"this_property": ["r²SCAN+U single point with density of states (48 atoms, 48 k-points, 288-point k-mesh for the density of states, spin-polarised): 15 min on 16 vCPUs (Intel Xeon)."]}}